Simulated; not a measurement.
{"formula": "CuMn3Sn2S8", "space_group": "R3m", "property": "electric field gradients and quadrupole couplings", "method": {"name": "r²SCAN", "program": "dft", "known_error": "In our tests on 74 crystals, none a known magnet or with a U, 83 quadrupole couplings lay typically 10% from the measured ones, but small ones can be far off, and in four salts with nearly degenerate d orbitals Fe's Mössbauer splittings were mostly 1.6 to 3 times too large."}, "notes": ["The gradients are for atoms at rest. Vzz is the tensor's principal value of largest size. A coupling is the size of eQVzz/h, for the isotope's tabulated quadrupole moment Q (Stone, IAEA, INDC(NDS)-0833, 2021). A site's number counts its element's sites in the structure's order.", "Spin–orbit coupling is left out, which can move the gradients at and beside Sn. In our tests it moved some heavy elements' by next to nothing, and Bi's in Bi₂Se₃ by over half.", "The remaining notes are on the crystal's structure and ground state.", "Without a U, r²SCAN can turn an insulating sulfide or selenide with moments into a metal, as r²SCAN did GaV₄S₈ in our tests, though most such metals had no gap in HSE06 either.", "r²SCAN can give a metal moments that are too large, or that the real one lacks, and can choose the wrong order."], "caution": "The crystal's structure or ground state is in some doubt; see the notes after the results.", "structure": {"cell": {"a": 7.301, "c": 18.316}, "sites": [["Cu", "3a", 0, 0, 0], ["Mn", "9b", 0.1535, 0.8465, 0.204], ["Sn", "3a", 0, 0, 0.363], ["Sn", "3a", 0, 0, 0.734], ["S", "3a", 0, 0, 0.1245], ["S", "3a", 0, 0, 0.6009], ["S", "9b", 0.1569, 0.8431, 0.4577], ["S", "9b", 0.1692, 0.8308, 0.9519]], "relaxed_in": "r²SCAN", "starting_structure": "a calculated one from the Alexandria database"}, "values": {"sites": {"Cu": {"Vzz_1e21_V_per_m2": 1.44, "asymmetry": 0.07, "Vzz_axis": "towards a neighbouring S", "isotope": "63Cu", "quadrupole_coupling_size_MHz": 7.68, "highest_NQR_line_MHz": 3.84}, "Mn": {"Vzz_1e21_V_per_m2": 1.48, "asymmetry": 0.8, "isotope": "55Mn", "quadrupole_coupling_size_MHz": 11.8, "highest_NQR_line_MHz": 3.24}, "Sn1": {"Vzz_1e21_V_per_m2": 2.23, "asymmetry": 0.26}, "Sn2": {"Vzz_1e21_V_per_m2": -4.27, "asymmetry": 0.27}, "S1": {"Vzz_1e21_V_per_m2": 3.68, "asymmetry": 0.39, "isotope": "33S", "quadrupole_coupling_size_MHz": 6.17, "highest_NQR_line_MHz": 3.16}, "S2": {"Vzz_1e21_V_per_m2": 14.5, "asymmetry": 0.06, "isotope": "33S", "quadrupole_coupling_size_MHz": 24.3, "highest_NQR_line_MHz": 12.2}, "S3": {"Vzz_1e21_V_per_m2": 12.1, "asymmetry": 0.66, "isotope": "33S", "quadrupole_coupling_size_MHz": 20.3, "highest_NQR_line_MHz": 10.8}, "S4": {"Vzz_1e21_V_per_m2": 7.21, "asymmetry": 0.79, "isotope": "33S", "quadrupole_coupling_size_MHz": 12.1, "highest_NQR_line_MHz": 6.65}}}, "ground_state": {"method": "r²SCAN", "program": "dft", "energy_above_hull_meV_per_atom": 57, "magnetic_order": "antiferromagnetic"}, "notes_on_the_results": {"notes": ["By Löwdin's projections, Cu's d orbitals hold 9.71 electrons, and dxy + dx²−y² − (dxz + dyz)/2 − dz² is +0.04, with z along the axis of Vzz. These counts move charge from anions to cations, so they compare only between sites with like neighbours, and to about 0.03 electron. A positive imbalance makes Vzz more positive, but uneven p orbitals, which aren't counted, often outweigh it.", "At Mn, Sn1, Sn2, S1, S2, S3 and S4, a coarser mesh of k-points may change the gradient by up to a quarter, or by 0.04 × 10²¹ V/m² where it is small.", "The gradients are those of the magnetic state, whose order, uneven filling of the orbitals or slight distortion can give a site a gradient or an asymmetry that the structure's symmetry forbids. Where it makes a site's atoms differ, the largest is given. Vzz runs from +1.29 to +1.48 at Mn and from +11.7 to +12.1 at S3. An NQR line leaves out the hyperfine field of that order, which would split it.", "The remaining notes are on the crystal's structure and ground state.", "In its magnetic order, a distortion strains the crystal by up to 0.3% and shifts atoms by up to 0.03 Å, which is averaged out in the structure that is given."]}, "run_times": {"this_property": ["r²SCAN single point with electric field gradients, 2 runs (28 atoms, spin-polarised): 3.1 min (96 k-points) and 5.0 min (200 k-points) on 16 vCPUs (AMD EPYC).", "r²SCAN single point (28 atoms, 216 k-points, spin-polarised): 6.0 min on 16 vCPUs (AMD EPYC).", "Together these used 3.8 vCPU-hours."]}}